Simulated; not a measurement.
{"formula": "AgAl3", "space_group": "P2/c", "property": "electric field gradients and quadrupole couplings", "method": {"name": "r²SCAN", "program": "dft", "known_error": "In our tests on 74 crystals, 83 quadrupole couplings of various elements lay typically 10% from the measured ones, and within 25% four times in five, though small ones can be far off."}, "notes": ["The gradients are for atoms at rest. Vzz is the tensor's principal value of largest size. A coupling is the size of eQVzz/h, for the isotope's tabulated quadrupole moment Q (Stone, IAEA, INDC(NDS)-0833, 2021). A site's number counts its element's sites in the structure's order."], "caution": "Some of these results are doubtful; see the notes after them.", "structure": {"cell": {"a": 4.918, "b": 5.76, "c": 4.911, "beta": 109.87}, "sites": [["Ag", "2e", 0, 0.1359, 0.25], ["Al", "2e", 0, 0.6286, 0.25], ["Al", "2f", 0.5, 0.3776, 0.25], ["Al", "2f", 0.5, 0.8744, 0.25]], "relaxed_in": "r²SCAN", "starting_structure": "a calculated one from the Alexandria database"}, "values": {"sites": {"Ag": {"Vzz_1e21_V_per_m2": -0.85, "asymmetry": 0.1}, "Al1": {"Vzz_1e21_V_per_m2": 0.76, "asymmetry": 0.84, "Vzz_axis": "along b (towards a neighbouring Ag)", "isotope": "27Al", "quadrupole_coupling_size_MHz": 2.68, "highest_NQR_line_MHz": 0.728}, "Al2": {"Vzz_1e21_V_per_m2": -0.51, "asymmetry": 0.06, "Vzz_axis": "at 25° to its shortest bond (to Al)", "isotope": "27Al", "quadrupole_coupling_size_MHz": 1.8, "highest_NQR_line_MHz": 0.538}, "Al3": {"Vzz_1e21_V_per_m2": -0.26, "asymmetry": 0.99, "isotope": "27Al", "quadrupole_coupling_size_MHz": 0.918, "highest_NQR_line_MHz": 0.243}}}, "ground_state": {"method": "r²SCAN", "program": "dft", "energy_above_hull_meV_per_atom": 50, "magnetic_order": "none"}, "notes_on_the_results": {"notes": ["By Löwdin's projections, Al1's p orbital along the axis of Vzz holds 0.78 electrons, and the two across it 0.74 each on average; Al2's p orbital along the axis of Vzz holds 0.70 electrons, and the two across it 0.71 each on average; Al3's p orbital along the axis of Vzz holds 0.73 electrons, and the two across it 0.76 each on average. These counts move charge from anions to cations, so they compare only between sites with like neighbours, and to about 0.03 electron. In our tests an imbalance of under 0.2 electron followed the gradient poorly.", "At Ag, a coarser mesh of k-points may change the gradient by up to a quarter, or by 0.04 × 10²¹ V/m² where it is small.", "Where the asymmetry is near 1, Vzz's sign and axis say little.", "The remaining notes are on the crystal's structure and ground state.", "Another structure of this formula, one from Alexandria in space group Pmmn, lies 44 meV per atom below the crystal."]}, "run_times": {"this_property": ["r²SCAN single point with electric field gradients, 2 runs (8 atoms): 6 s (1,452 k-points) and 9 s (2,800 k-points) on 16 vCPUs (AMD EPYC).", "r²SCAN single point (8 atoms, 700 k-points): 10 s on 16 vCPUs (Intel Xeon).", "Together these used 6.7 vCPU-minutes."]}}